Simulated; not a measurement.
{"formula": "HoNiSb", "space_group": "F-43m", "property": "relaxed structure and ground state", "method": {"name": "BLYP", "program": "our DFT code", "in_general": "The crystal is relaxed with density functional theory in our DFT code, a plane-wave PAW code, using BLYP, a GGA functional, with spin. DFT starts from a learned potential's guess (PET-MAD or PET-OMat) where that lies near the starting structure, and from the starting structure too where the guess goes far. A few collinear magnetic orders are tried wherever a moment survives, and the relaxation keeps the starting symmetry unless such an order lowers it. All this is at 0 K, for perfectly ordered crystals, without zero-point energy, spin–orbit coupling, a Hubbard U or long-range dispersion forces.", "caveats": ["Holding 4f in the core can leave false steps in formation energy against La and Lu, which keep it in the valence. We haven't measured them in BLYP. A frozen 4f shell overstates the lanthanides' contraction. In our r²SCAN tests against measured cells, insulators' volumes were typically 2% too large with Pr or Nd and 1 to 2% too small with Dy to Tm, against 0.5% too large with Y, La or Lu.", "Our PAW files hold the 4f electrons of Ho in the core, as those of a trivalent ion, so its 4f moments and levels are left out unless a method treats that shell by name."]}, "notes": ["Ho is calculated as trivalent, with its 4f electrons held in the core, so their moment and levels are left out. Its PAW file is pslibrary's, regenerated by Quantum ESPRESSO 7.5's atomic code with an added f projector that was set by agreement with VASP.", "Holding 4f in the core can leave false steps in formation energy against La and Lu, which keep it in the valence. We haven't measured them in BLYP. A frozen 4f shell overstates the lanthanides' contraction. In our r²SCAN tests against measured cells, insulators' volumes were typically 2% too large with Pr or Nd and 1 to 2% too small with Dy to Tm, against 0.5% too large with Y, La or Lu."], "values": {"volume_Å3_per_atom": 22.32, "density_g_per_cm3": 8.57, "formation_energy_eV_per_atom": -0.869, "band_gap_eV": 0.29, "least_direct_gap_eV": 1.03, "magnetic_order_without_4f_moments": "none"}, "structure": {"cell": {"a": 6.446}, "sites": [["Ho", "4a", 0, 0, 0], ["Ni", "4c", 0.25, 0.25, 0.25], ["Sb", "4b", 0.5, 0.5, 0.5]], "relaxed_in": "BLYP", "starting_structure": "a measured one from the Crystallography Open Database", "before_relaxation": {"space_group": "F-43m", "cell": {"a": 6.29}, "sites": [["Ho", "4a", 0, 0, 0], ["Ni", "4c", 0.25, 0.25, 0.25], ["Sb", "4b", 0.5, 0.5, 0.5]]}}, "measured": ["Measured at an unlisted temperature: a = 6.290 Å (Proc. Rare Earth Res. Conf., 11th 2, 642, 1974; COD 1537832). The relaxed volume is 7.6% larger."], "notes_on_the_results": {"notes": ["Relaxed HoNiSb: space group F-43m, 3 atoms in the primitive cell, 22.32 Å³ per atom, 8.57 g/cm³", "Neighbours: Ho has 4 Ni at 2.79 Å and 6 Sb at 3.22 Å. Ni has 4 Ho at 2.79 Å and 4 Sb at 2.79 Å. Sb has 4 Ni at 2.79 Å and 6 Ho at 3.22 Å.", "Formation energy: −0.869 eV per atom, from hcp Ho (space group P6_3/mmc), ferromagnetic fcc Ni (space group Fm-3m) and rhombohedral Sb (space group R-3m).", "Magnetism: no moments survive from a start with parallel spins. Ho's 4f moment is left out, since its 4f electrons are held in the core.", "Band gap (BLYP): 0.29 eV, indirect, from Γ to X. The least direct gap is 1.03 eV, at a point near k = (0.09, 0.05, 0.01). Here k is in the reciprocal axes of the conventional cell."]}, "run_times": {"this_calculation": ["The learned potential PET-OMat, first guess at the structure, which DFT may not use (3 atoms): 7 s on 4 vCPUs (Intel Xeon).", "Our DFT code, BLYP single point, 4 runs (3 atoms): from 2 s (6×6×6 k-mesh, light settings) to 5 s (6×6×6 k-mesh, spin-polarised, light settings) on 4 vCPUs (Intel Xeon), summing to 15 s.", "Our DFT code, BLYP relaxation (3 atoms, 7×7×7 k-mesh, 6 steps): 13 s on 4 vCPUs (Intel Xeon).", "Our DFT code, BLYP single point with band energies, 4 runs (3 atoms, 7×7×7 k-mesh): from 3 s (bands at 6 k-points) to 6 s (bands at 72 k-points) on 4 vCPUs (Intel Xeon), summing to 17 s.", "Together these used 3.5 vCPU-minutes."]}}